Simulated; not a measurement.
{"formula": "NaCd2AlS4", "space_group": "I-42m", "property": "spin–orbit splittings at the band edges", "method": {"name": "r²SCAN with spin–orbit coupling", "program": "dft", "known_error": "In our tests on 11 semiconductors with no atom heavier than tellurium, r²SCAN's split-off energies were typically 5% under the measured ones (in Carrier and Wei, arXiv:cond-mat/0403409), while its gaps are usually too narrow, and its spin splittings have had only one test against measurement (Sakano et al., arXiv:1205.3005)."}, "notes": ["The bands, and so the gap, were made self-consistent with spin–orbit coupling, with no atom moved.", "Coordinates of k are in the reciprocal axes of the conventional cell.", "The remaining notes are on the crystal's structure and ground state.", "The gap in r²SCAN is typically 20 to 30% too narrow, by our tests."], "values": {"r²SCAN_gap_without_the_coupling_eV": 2.48, "r²SCAN_gap_with_the_coupling_eV": 2.48, "valence_top_at": "zone-boundary point k = (0.5, 0.5, 0)", "conduction_bottom_at": "Γ", "valence_spin_splitting_meV": 0, "valence_spin_splitting_coefficient_α_eV_Å": "under 0.05", "conduction_spin_splitting_meV": 0, "conduction_spin_splitting_coefficient_α_eV_Å": "under 0.05"}, "structure": {"cell": {"a": 6.074, "c": 10.417}, "sites": [["Na", "2a", 0, 0, 0], ["Cd", "4d", 0, 0.5, 0.25], ["Al", "2b", 0, 0, 0.5], ["S", "8i", 0.2185, 0.2185, 0.3803]], "relaxed_in": "r²SCAN", "starting_structure": "a calculated one from the Alexandria database"}, "ground_state": {"method": "r²SCAN", "program": "dft", "energy_above_hull_meV_per_atom": 9, "magnetic_order": "none"}, "notes_on_the_results": {"notes": ["Without the coupling, neither edge is a threefold level that lies clear of the other bands, so no split-off energy is given.", "Spins at the valence edge: the band's two branches lie within 1 meV of each other. Near the zone-boundary point k = (0.5, 0.5, 0) they have no splitting that is linear in k, or one with a coefficient under 0.05 eV Å. The fit gives about 0.031, which is too small to be resolved here.", "Spins at the conduction edge: the band's two branches lie within 1 meV of each other. Near Γ they have no splitting that is linear in k, or one with a coefficient under 0.05 eV Å. The fit gives about 0.010, which is too small to be resolved here."]}, "run_times": {"this_property": ["r²SCAN+SOC single point with band energies (8 atoms, 75 k-points, with a search for the band edges over many further k-points): 27 s on 16 vCPUs (Intel Xeon)."]}}